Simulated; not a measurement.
{"formula": "YRuAl", "space_group": "Pbcm", "property": "electric field gradients and quadrupole couplings", "method": {"name": "r²SCAN", "program": "dft", "known_error": "In our tests on 74 crystals, 83 quadrupole couplings of various elements lay typically 10% from the measured ones, and within 25% four times in five, though small ones can be far off."}, "notes": ["The gradients are for atoms at rest. Vzz is the tensor's principal value of largest size. A coupling is the size of eQVzz/h, for the isotope's tabulated quadrupole moment Q (Stone, IAEA, INDC(NDS)-0833, 2021)."], "caution": "Some of these results are doubtful; see the notes after them.", "structure": {"cell": {"a": 5.425, "b": 7.562, "c": 5.695}, "sites": [["Y", "4d", 0.1403, 0.0992, 0.25], ["Ru", "4d", 0.3645, 0.4798, 0.25], ["Al", "4c", 0.6123, 0.25, 0]], "relaxed_in": "r²SCAN", "starting_structure": "a calculated one from the Alexandria database"}, "values": {"sites": {"Y": {"Vzz_1e21_V_per_m2": 6.82, "asymmetry": 0.7}, "Ru": {"Vzz_1e21_V_per_m2": 9.12, "asymmetry": 0.72, "isotope": "101Ru", "quadrupole_coupling_size_MHz": 101, "highest_NQR_line_MHz": 28.1}, "Al": {"Vzz_1e21_V_per_m2": -2.81, "asymmetry": 0.43, "Vzz_axis": "at 13° to its shortest bond (to Ru)", "isotope": "27Al", "quadrupole_coupling_size_MHz": 9.97, "highest_NQR_line_MHz": 2.89}}}, "ground_state": {"method": "r²SCAN", "program": "dft", "energy_above_hull_meV_per_atom": 19, "magnetic_order": "none"}, "notes_on_the_results": {"notes": ["By Löwdin's projections, Al's p orbital along the axis of Vzz holds 0.79 electrons, and the two across it 0.73 each on average. These counts move charge from anions to cations, so they compare only between sites with like neighbours, and to about 0.03 electron. In our tests an imbalance of under 0.2 electron followed the gradient poorly.", "At Y and Ru, a coarser mesh of k-points may change the gradient by up to a quarter, or by 0.04 × 10²¹ V/m² where it is small.", "The remaining notes are on the crystal's structure and ground state.", "Another structure of this formula, one from OQMD in space group Pnma, lies 10 meV per atom below the crystal."]}, "run_times": {"this_property": ["r²SCAN single point with electric field gradients, 2 runs (12 atoms): 5 s (392 k-points) and 8 s (768 k-points) on 16 vCPUs (AMD EPYC).", "r²SCAN single point (12 atoms, 392 k-points): 14 s on 16 vCPUs (Intel Xeon).", "Together these used 7.2 vCPU-minutes."]}}